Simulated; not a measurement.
{"formula": "La3Rh2Ir7", "space_group": "R-3m", "property": "Bader charges", "method": {"name": "r²SCAN, with Bader's analysis of the density", "program": "our DFT code", "known_error": "In our tests on over 100 crystals, our DFT code's and VASP's mean charges of an element differed by 0.01 e in the median, and by about 0.3 e at most, in perchlorates, where our DFT code's match a calculation with all the electrons."}, "notes": ["Sites are numbered by element in the order of the structure's list, and are given only where an element's atoms differ by 0.05 e or more.", "A Bader charge is not an oxidation state: in a salt it's usually smaller, and in an alloy it also counts how the atoms share the space.", "Our own script averages the atoms' charges, and gives any maximum of the density on a bond between two like atoms of a non-metal or metalloid to those atoms.", "Electrons between the atoms, as in an electride, count as an atom's unless the density has a maximum there.", "The values leave out spin–orbit coupling."], "structure": {"cell": {"a": 5.361, "c": 26.585}, "sites": [["La", "3a", 0, 0, 0], ["La", "6c", 0, 0, 0.1395], ["Rh", "6c", 0, 0, 0.3319], ["Ir", "3b", 0, 0, 0.5], ["Ir", "18h", 0.165, 0.835, 0.4137]], "relaxed_in": "r²SCAN", "starting_structure": "a calculated one from the Alexandria database"}, "values": {"mean_charges_e": {"La": 1.57, "Rh": -0.19, "Ir": -0.62}, "charges_of_unlike_sites_e": {"La1": 1.64, "La2": 1.53, "Ir1": -0.73, "Ir2": -0.6}, "mean_basin_volumes_Å3": {"La": 19.0, "Rh": 15.5, "Ir": 18.9}}, "ground_state": {"method": "r²SCAN", "program": "our DFT code", "energy_above_hull_meV_per_atom": 0, "magnetic_order": "none"}, "run_times": {"this_property": ["Our DFT code, r²SCAN single point with Bader charges (12 atoms, 500 k-points): 38 s on 4 vCPUs (AMD EPYC)."]}}